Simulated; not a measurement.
{"formula": "Rb8Fe2O7", "space_group": "P2_1/c", "property": "electric field gradients and quadrupole couplings", "method": {"name": "r²SCAN+U (U = 2.5 eV on Fe)", "program": "dft", "known_error": "In our tests on 74 crystals, none a known magnet or with a U, 83 quadrupole couplings lay typically 10% from the measured ones, but small ones can be far off, and in four salts with nearly degenerate d orbitals Fe's Mössbauer splittings were mostly 1.6 to 3 times too large."}, "notes": ["The gradients are for atoms at rest. Vzz is the tensor's principal value of largest size. A coupling is the size of eQVzz/h, for the isotope's tabulated quadrupole moment Q (Stone, IAEA, INDC(NDS)-0833, 2021). A site's number counts its element's sites in the structure's order.", "The gradients are those of the magnetic state, whose order, uneven filling of the orbitals or slight distortion can give a site a gradient or an asymmetry that the structure's symmetry forbids. Where it makes a site's atoms differ, the largest is given. An NQR line leaves out the hyperfine field of that order, which would split it.", "The remaining notes are on the crystal's structure and ground state.", "In our tests on oxides, the gap in r²SCAN with a U missed measured ones by 0.5 eV on average, and was about as often too wide as too narrow.", "r²SCAN+U can choose the wrong magnetic order, or give one to a crystal that really has none."], "caution": "Some of these results are doubtful; see the notes after them.", "structure": {"cell": {"a": 6.975, "b": 17.394, "c": 6.916, "beta": 118.98}, "sites": [["Rb", "4e", 0.2188, 0.1904, 0.4533], ["Rb", "4e", 0.2293, 0.5046, 0.9601], ["Rb", "4e", 0.235, 0.7109, 0.9507], ["Rb", "4e", 0.3623, 0.0806, 0.0051], ["Fe", "4e", 0.142, 0.5965, 0.5012], ["O", "2a", 0, 0, 0], ["O", "4e", 0.0425, 0.1763, 0.9956], ["O", "4e", 0.1651, 0.6042, 0.2398], ["O", "4e", 0.4197, 0.5997, 0.7586]], "relaxed_in": "r²SCAN+U (U = 2.5 eV on Fe)", "starting_structure": "a calculated one from the Materials Project"}, "values": {"sites": {"Rb1": {"Vzz_1e21_V_per_m2": 9.38, "asymmetry": 0.6, "Vzz_axis": "at 87° to its shortest bond (to O)", "isotope": "87Rb", "quadrupole_coupling_size_MHz": 30.3, "highest_NQR_line_MHz": 16.0}, "Rb2": {"Vzz_1e21_V_per_m2": -5.41, "asymmetry": 0.13, "Vzz_axis": "towards a neighbouring O", "isotope": "87Rb", "quadrupole_coupling_size_MHz": 17.5, "highest_NQR_line_MHz": 8.76}, "Rb3": {"Vzz_1e21_V_per_m2": 8.12, "asymmetry": 0.89, "Vzz_axis": "at 54° to its shortest bond (to O)", "isotope": "87Rb", "quadrupole_coupling_size_MHz": 26.2, "highest_NQR_line_MHz": 14.7}, "Rb4": {"Vzz_1e21_V_per_m2": -14.1, "asymmetry": 0.32, "Vzz_axis": "along a", "isotope": "87Rb", "quadrupole_coupling_size_MHz": 45.7, "highest_NQR_line_MHz": 23.2}, "Fe": {"Vzz_1e21_V_per_m2": 3.93, "asymmetry": 0.29}, "O1": {"Vzz_1e21_V_per_m2": 5.85, "asymmetry": 0.07, "isotope": "17O", "quadrupole_coupling_size_MHz": 3.62, "highest_NQR_line_MHz": 1.08}, "O2": {"Vzz_1e21_V_per_m2": 2.49, "asymmetry": 0.31, "isotope": "17O", "quadrupole_coupling_size_MHz": 1.54, "highest_NQR_line_MHz": 0.454}, "O3": {"Vzz_1e21_V_per_m2": 2.2, "asymmetry": 0.8, "isotope": "17O", "quadrupole_coupling_size_MHz": 1.36, "highest_NQR_line_MHz": 0.373}, "O4": {"Vzz_1e21_V_per_m2": 1.94, "asymmetry": 0.74, "isotope": "17O", "quadrupole_coupling_size_MHz": 1.2, "highest_NQR_line_MHz": 0.331}}}, "ground_state": {"method": "r²SCAN+U", "program": "dft", "energy_above_hull_meV_per_atom": 0, "magnetic_order": "antiferromagnetic"}, "notes_on_the_results": {"notes": ["Where the asymmetry is near 1, Vzz's sign and axis say little."]}, "run_times": {"this_property": ["r²SCAN+U single point with electric field gradients (68 atoms, 36 k-points, spin-polarised): 7.7 min on 16 vCPUs (AMD EPYC)."]}}